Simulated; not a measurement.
{"formula": "CoRhSb6", "space_group": "C2/m", "property": "Mössbauer parameters", "of": {"nucleus": "121Sb"}, "method": {"name": "r²SCAN", "program": "dft", "known_error": "In our tests its isomer shifts missed 16 measured ones by 0.5 mm/s on average, and its quadrupole couplings missed 83 measured ones of various elements, three of them Sb's, by 10% in the median."}, "notes": ["The parameters are for atoms at rest. Velocities are for the γ ray of 37.13 keV. The coupling is eQVzz, for the ground level's tabulated quadrupole moment Q of −543 mb (Stone, IAEA, INDC(NDS)-0833, 2021). A site's number counts its element's sites in the structure's order.", "The isomer shift is against InSb, from the density at the nucleus by a straight line that is fitted to the measured shifts of 16 sites. In our tests that line put InSb itself at +0.47 mm/s, and not at zero. How well it ranks similar crystals hasn't been tested.", "Spin–orbit coupling is left out, which can move the gradients at and beside Sb. In our tests it moved some heavy elements' by next to nothing, and Bi's in Bi₂Se₃ by over half.", "Where the asymmetry is near 1, the signs and Vzz's axis say little.", "The remaining notes are on the crystal's structure and ground state.", "r²SCAN puts the magnetic metals Cr, Fe and Co too low in energy beside many of their compounds, so one that has been made can seem unstable, most of all where that element is among its competing phases.", "The ground state's two gaps alone don't show whether spin–orbit coupling has inverted the bands."], "caution": "The crystal's structure or ground state is in some doubt; see the notes after the results.", "values": {"sites": {"Sb1": {"isomer_shift_mm_per_s": -0.47, "quadrupole_coupling_mm_per_s": 7.55, "Vzz_1e21_V_per_m2": -17.2, "asymmetry": 0.82, "Vzz_axis": "along b"}, "Sb2": {"isomer_shift_mm_per_s": -0.65, "quadrupole_coupling_mm_per_s": 7.08, "Vzz_1e21_V_per_m2": -16.1, "asymmetry": 0.5, "Vzz_axis": "along b"}, "Sb3": {"isomer_shift_mm_per_s": -0.58, "quadrupole_coupling_mm_per_s": 7.37, "Vzz_1e21_V_per_m2": -16.8, "asymmetry": 0.67, "Vzz_axis": "at 28° to its shortest bond (to Co)"}, "Sb4": {"isomer_shift_mm_per_s": -0.57, "quadrupole_coupling_mm_per_s": 7.38, "Vzz_1e21_V_per_m2": -16.8, "asymmetry": 0.66, "Vzz_axis": "along c"}}, "mean_isomer_shift_mm_per_s": -0.57}, "structure": {"cell": {"a": 12.94, "b": 9.188, "c": 9.186, "beta": 134.75}, "sites": [["Co", "4e", 0.25, 0.25, 0], ["Rh", "4f", 0.25, 0.25, 0.5], ["Sb", "4i", 0.1538, 0, 0.3124], ["Sb", "4i", 0.1585, 0, 0.9916], ["Sb", "8j", 0.0061, 0.3369, 0.6624], ["Sb", "8j", 0.1631, 0.3436, 0.1578]], "relaxed_in": "r²SCAN", "starting_structure": "a calculated one from the Alexandria database"}, "ground_state": {"method": "r²SCAN", "program": "dft", "energy_above_hull_meV_per_atom": 5, "magnetic_order": "none"}, "notes_on_the_results": {"notes": ["By Löwdin's projections, Sb1's valence shell holds 1.68 s and 3.25 p electrons, of which the p orbital along the axis of Vzz holds 1.18 electrons, and the two across it 1.04 each on average; Sb3's valence shell holds 1.70 s and 3.28 p electrons, of which the p orbital along the axis of Vzz holds 1.19 electrons, and the two across it 1.04 each on average; Sb4's valence shell holds 1.70 s and 3.28 p electrons, of which the p orbital along the axis of Vzz holds 1.19 electrons, and the two across it 1.04 each on average. These counts move charge from anions to cations, so they compare only between sites with like neighbours, and to about 0.03 electron. In our tests an imbalance of under 0.2 electron followed the gradient poorly. In a few test crystals an s electron was worth about −19 mm/s of shift, and a p electron +1.", "The remaining notes are on the crystal's structure and ground state.", "In r²SCAN, a gap as narrow as this crystal's is often half the real one, or less."]}, "run_times": {"this_property": ["r²SCAN single point with electric field gradients, 2 runs (16 atoms): 25 s (500 k-points) and 56 s (256 k-points) on 16 vCPUs.", "r²SCAN single point (16 atoms, 256 k-points): 20 s on 16 vCPUs (AMD EPYC).", "Together these used 27 vCPU-minutes."]}}